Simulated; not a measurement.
{"formula": "HfTi2Al2", "space_group": "P4/mbm", "property": "Bader charges", "method": {"name": "r²SCAN, with Bader's analysis of the density", "program": "our DFT code", "known_error": "In our tests on over 100 crystals, our DFT code's and VASP's mean charges of an element differed by 0.01 e in the median, and by about 0.3 e at most, in perchlorates, where our DFT code's match a calculation with all the electrons."}, "notes": ["A Bader charge is not an oxidation state: in a salt it's usually smaller, and in an alloy it also counts how the atoms share the space.", "Our own script averages the atoms' charges, and gives any maximum of the density on a bond between two like atoms of a non-metal or metalloid to those atoms.", "Electrons between the atoms, as in an electride, count as an atom's unless the density has a maximum there.", "The values leave out spin–orbit coupling.", "The remaining notes are on the crystal's structure and ground state.", "r²SCAN can give a metal moments that are too large, or that the real one lacks, and can choose the wrong order."], "values": {"mean_charges_e": {"Hf": 0.57, "Ti": 0.86, "Al": -1.14}, "mean_basin_volumes_Å3": {"Hf": 20.5, "Ti": 13.2, "Al": 20.9}}, "structure": {"cell": {"a": 7.419, "c": 3.223}, "sites": [["Hf", "2a", 0, 0, 0], ["Ti", "4h", 0.1753, 0.6753, 0.5], ["Al", "4g", 0.3778, 0.8778, 0]], "relaxed_in": "r²SCAN", "starting_structure": "a calculated one from the Alexandria database"}, "ground_state": {"method": "r²SCAN", "program": "our DFT code", "energy_above_hull_meV_per_atom": 65, "magnetic_order": "antiferromagnetic"}, "run_times": {"this_property": ["Our DFT code, r²SCAN single point with Bader charges (20 atoms, 250 k-points, spin-polarised): 60 s on 16 vCPUs (Intel Xeon)."]}}